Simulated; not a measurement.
{"formula": "BaAgTe2S4", "space_group": "I-42m", "property": "electric field gradients and quadrupole couplings", "method": {"name": "r²SCAN+rVV10", "program": "dft", "known_error": "In our tests on 74 crystals, 83 quadrupole couplings of various elements lay typically 10% from the measured ones, and within 25% four times in five, though small ones can be far off."}, "notes": ["The gradients are for atoms at rest. Vzz is the tensor's principal value of largest size. A coupling is the size of eQVzz/h, for the isotope's tabulated quadrupole moment Q (Stone, IAEA, INDC(NDS)-0833, 2021).", "Spin–orbit coupling is left out, which can move the gradients at and beside Te. In our tests it moved some heavy elements' by next to nothing, and Bi's in Bi₂Se₃ by over half."], "caution": "Some of these results are doubtful; see the notes after them.", "values": {"sites": {"Ag": {"Vzz_1e21_V_per_m2": 0.72, "asymmetry": 0.0}, "Ba": {"Vzz_1e21_V_per_m2": -3.63, "asymmetry": 0.0, "isotope": "137Ba", "quadrupole_coupling_size_MHz": 20.7, "highest_NQR_line_MHz": 10.3}, "Te": {"Vzz_1e21_V_per_m2": -70.4, "asymmetry": 0.0}, "S": {"Vzz_1e21_V_per_m2": 16.4, "asymmetry": 0.43, "Vzz_axis": "at right angles to c", "isotope": "33S", "quadrupole_coupling_size_MHz": 27.6, "highest_NQR_line_MHz": 14.2}}}, "structure": {"cell": {"a": 7.23, "c": 7.657}, "sites": [["Ag", "2a", 0, 0, 0], ["Ba", "2b", 0, 0, 0.5], ["Te", "4d", 0, 0.5, 0.25], ["S", "8i", 0.209, 0.209, 0.1841]], "relaxed_in": "r²SCAN+rVV10", "starting_structure": "a calculated one from the Alexandria database"}, "ground_state": {"method": "r²SCAN+rVV10", "program": "dft", "energy_above_hull_meV_per_atom": 84, "magnetic_order": "none"}, "notes_on_the_results": {"notes": ["By Löwdin's projections, S's p orbital along the axis of Vzz holds 1.26 electrons, and the two across it 1.70 each on average. These counts move charge from anions to cations, so they compare only between sites with like neighbours, and to about 0.03 electron. In our tests such counts followed large changes of a gradient, but not always those of about 10%.", "At Ag, Ba and Te, a coarser mesh of k-points may change the gradient by up to a quarter, or by 0.04 × 10²¹ V/m² where it is small."]}, "run_times": {"this_property": ["r²SCAN+rVV10 single point with electric field gradients, 2 runs (8 atoms): 15 s (13×13×13 k-mesh) and 15 s (10×10×10 k-mesh) on 16 vCPUs (AMD EPYC).", "r²SCAN+rVV10 single point (8 atoms, 8×8×8 k-mesh): 32 s on 4 vCPUs (AMD EPYC).", "Together these used 10 vCPU-minutes."]}}